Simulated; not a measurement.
{"title": "Cl• breaking the Si–Si back bond of (*Si)₃SiF, on Si(111), with one F on each top Si atom", "sort": "a radical's attack on a back bond", "process": "chemical etching, by neutral molecules or atoms in a vacuum, with no ions, light or solvent", "equation": "(*Si)₃SiF + Cl(g) → (*Si)₂SiClF + *Si•", "notation": "A star marks an atom that is bound to the rest of the solid, a dot a dangling bond, and (g) one molecule or atom in the gas.", "surface": "Si(111), with one F on each top Si atom.", "molecules": ["Cl, chlorine atom"], "series": [{"series": "A radical breaks one of a surface atom's bonds (the surface: Si(111), with one F on each top Si atom; the site: 1; the bond: to *Si (a back bond); the atom's end groups: F; the atom's bonds to the solid: 3; the atom that the radical attacks: the reacting one)", "what_changes": "the etchant", "here": "Cl"}, {"series": "A radical breaks one of a surface atom's bonds (the etchant: Cl; the atom's end groups: F; the atom's bonds to the solid: 3; the atom that the radical attacks: the reacting one; the kind of bond: one to the solid)", "what_changes": "the surface and its site", "here": "Si(111), with one F on each top Si atom; site 1; (*Si)₃SiF; bond to *Si (a back bond)"}, {"series": "A radical breaks one of a surface atom's bonds (the etchant: Cl; the surface: Si(111), with one F on each top Si atom; the site: 1; the atom's end groups at first: F; the atom that the radical attacks: the reacting one; the kind of bond: one to the solid; the earlier steps' gas: F₂)", "what_changes": "the number of earlier steps on that atom", "here": "0, (*Si)₃SiF, bond to *Si (a back bond)"}], "method": {"slab": "The slab was cut from the bulk crystal, with 3 bilayers and an H-capped back. The lowest bilayer and its H are held. For this record DFT relaxed all but the 27 held atoms of the slab's 72 (Si₅₄H₉F₉), in a periodic cell of 11.53 by 11.53 Å at 120° (1.15 nm²) that is 25 Å high.", "dft": "Plane-wave PAW DFT in our DFT code, with a cutoff of 570 eV (around which the plane waves fade out), a 2×2 mesh of k-points shifted from Γ by 0.5 and 0.5 of a step, Gaussian smearing of 0.01 eV and a dipole correction. Each gas is one molecule in a box, at the same cutoff. Structures were converged on r²SCAN+rVV10's own forces, to 0.03 eV/Å unless a doubt says otherwise, by our optimiser, in which a learned potential only chooses the next point. Each energy is then a single point with a search for lower electronic states, magnetic ones included. The values in HSE06-D3(BJ), rev-vdW-DF2 and RPBE are such single points on r²SCAN+rVV10's structures, and not those methods' own minima or saddles. RPBE has no dispersion term, so can put a state that dispersion binds, as it does a large adsorbed molecule, far too high. VASP 6.6.1 repeated r²SCAN+rVV10's single points, with its own PAW datasets and a cutoff of 600 eV.", "search": "Paths were searched with the potential PET-MAD (PET-MAD-S 1.6, learned from r²SCAN without spin), with D3(BJ) added. From 3 choices of reacting atoms it relaxed 115 poses with the bonds half made, tried to climb from 12 of them to saddles, and drove the bonds from 26 other starts, and found 21 paths, repeats included. 6 of the lowest paths were then tried in DFT. The record gives one that runs downhill from the gas if there is one, and otherwise the lowest, preferring those without side reactions. Each saddle has a negative curvature in DFT, and was followed down on both sides. A lower path, or another reaction altogether, may exist. Any barrier between the gas and the path's start wasn't searched for in DFT. Beside those counts, a second search from 27 new starts, with another learned potential, offered DFT two further paths. The path that is given came from it. Paths that begin after some other reaction were refused. That was so for 10 of the first search's tries, so another reaction may come first. The lowest product was also sought by a second search, from new starts. Products with no other broken bond were also sought from every side of the bond. In a further try DFT led the etchant to the bond along 5 open lines, which PET-MAD had helped to choose. On a line, one of the etchant's atoms was held near points 0.2 Å apart while the rest relaxed roughly, and was then let go. Saddles were sought freely from the humps of any line that ended as asked. Of 5 starts, 3 gave the step's new bonds with no other change, and 2 took the etchant to another atom or bond. DFT then repeated 2 refused starts, from this try or the earlier searches, with the same step at any atom that is equivalent by symmetry now counting. That gave no whole path that could be used.", "zero_point_terms": "They are harmonic, from the vibrations of 10 atoms at and around the reacting bonds, with all the others held.", "warnings": "The optimiser's points go through the program's interface for dynamics, which can warn of a trajectory's energy whenever the search jumps to an unrelated structure. A real change of electronic state at a given structure shows against its single point, and is then listed as a doubt."}, "known_errors": ["For five abstractions of H from silanes and germane by H or Br atoms in the gas, whose measured activation energies are 0.03 to 0.22 eV, r²SCAN+rVV10 and HSE06-D3(BJ) gave no barrier, and CCSD(T) on r²SCAN+rVV10's paths was 67% too low, so all missed our mark. The highest step of one atom's removal didn't predict the measured activation energies of eight whole etches of Si and SiO₂, and missed our mark. Three of those, all by halogens or their atoms, had a stage for which no path to a stable product was found, and the other five were off by 0.8 eV on average (about 80%).", "In a random 44 steps with a whole barrier, a harder search from another seed moved that by a mean 0.04 eV (3%), and lowered no highest saddle by over 0.05 eV, but in two it found only a barrier 0.3 or 0.5 eV (5 or 48%) higher. Of eight with a partial or stray path, it lowered one by 1.05 eV (75% of those barriers' mean). Of 11 with no barrier, it gave a saddle in one. ", "Energies are electronic ones, extrapolated to no smearing, with no zero-point, thermal or entropy terms and no spin–orbit coupling. They hold for this slab and coverage, and the slab's size wasn't varied for this case."], "doubts": ["Semilocal DFT spreads an unpaired electron too widely, which usually lowers a radical's barriers, and can remove them.", "Spin–orbit coupling is left out. It lowers a free halogen atom more than a bound one, so energies from the gas are too low, slightly for Cl and most for I.", "The full, ordered layer is an idealised ending.", "Some of these results are doubtful; see the notes after them."], "reacting_bonds": {"mechanism_searched": "The radical binds to the reacting Si atom, and the bond parts. An attack on the bond's other atom is another step.", "site_and_mechanism": "directly", "bonds_to_form": ["Si46–Cl73"], "bonds_to_break": ["Si46–Si43"]}, "outcome": "Two saddles were found on the path. The etchant first binds elsewhere (Si48–Cl73), so the path starts from there.", "values": [{"quantity": "barrier, on a path where the etchant first binds elsewhere", "definition": "The energy of saddle 2 less that of intermediate 1. It's the path's largest rise from a minimum to a later saddle. Each method takes its own largest such value, among the sound states that it calculated, so in HSE06-D3(BJ) it's from the path's start to saddle 1.", "eV": {"r²SCAN+rVV10": 0.33, "HSE06-D3(BJ)": 0.38, "rev-vdW-DF2": 0.35, "RPBE": 0.34, "r²SCAN+rVV10 in VASP": 0.34}, "agreement": "The slab's 3 methods with dispersion span 0.05 eV, or 15% of r²SCAN+rVV10's value.", "zero_point_term_to_add_eV": {"r²SCAN+rVV10": -0.02}}, {"quantity": "saddle's energy from the gas, on a path where the etchant first binds elsewhere", "definition": "The energy of saddle 1 less that of the reactants apart. It's negative where the saddle lies below the gas's level.", "eV": {"r²SCAN+rVV10": -1.31, "HSE06-D3(BJ)": -0.91, "rev-vdW-DF2": -1.44, "RPBE": -0.85, "r²SCAN+rVV10 in VASP": -1.25}, "agreement": "The slab's 3 methods with dispersion agree on the sign, and span 0.53 eV, or 40% of r²SCAN+rVV10's value. RPBE, without dispersion, has the same sign as r²SCAN+rVV10.", "zero_point_term_to_add_eV": {"r²SCAN+rVV10": -0.01}}, {"quantity": "reverse barrier, on a path where the etchant first binds elsewhere", "definition": "The energy of saddle 1 less that of intermediate 1. It's the largest such rise on the way back from the path's end. Each method takes its own largest such value, among the sound states that it calculated, so in HSE06-D3(BJ) it's from the path's end to saddle 1.", "eV": {"r²SCAN+rVV10": 0.43, "HSE06-D3(BJ)": 0.55, "rev-vdW-DF2": 0.36, "RPBE": 0.37, "r²SCAN+rVV10 in VASP": 0.44}, "agreement": "The slab's 3 methods with dispersion span 0.19 eV, or 44% of r²SCAN+rVV10's value.", "zero_point_term_to_add_eV": {"r²SCAN+rVV10": -0.02}}, {"quantity": "largest rise, on a path where the etchant first binds elsewhere", "definition": "Each method's own largest rise from one state to a later one, between the reactants and the products, among the states that it calculated. In r²SCAN+rVV10 it's from intermediate 1 to saddle 2.", "eV": {"r²SCAN+rVV10": 0.33, "HSE06-D3(BJ)": 0.38, "rev-vdW-DF2": 0.35, "RPBE": 0.34, "r²SCAN+rVV10 in VASP": 0.34}, "agreement": "The slab's 3 methods with dispersion span 0.05 eV, or 15% of r²SCAN+rVV10's value.", "zero_point_term_to_add_eV": {"r²SCAN+rVV10": -0.02}}, {"quantity": "reaction energy", "definition": "The energy of the path's end less that of the reactants apart. It's negative where the step releases energy. The product is the minimum in which this path ends, and may not be the lowest.", "eV": {"r²SCAN+rVV10": -1.6, "HSE06-D3(BJ)": -1.46, "rev-vdW-DF2": -1.55, "RPBE": -1.0, "r²SCAN+rVV10 in VASP": -1.57}, "agreement": "The slab's 3 methods with dispersion agree on the sign, and span 0.14 eV, or 9% of r²SCAN+rVV10's value. RPBE, without dispersion, has the same sign as r²SCAN+rVV10.", "zero_point_term_to_add_eV": {"r²SCAN+rVV10": 0.02}}, {"quantity": "reaction energy to the lowest product found", "definition": "The same equation's energy, to the lowest product of a separate search over sites and conformers, which a learned potential proposed and DFT relaxed. No path to that product was calculated. This case's series take this value. Its route or site: directly. In it Si43 is bonded to Si28, Si52 and Si47; Si46 is bonded to F64, Cl73, Si45 and Si37; Cl73 is bonded to Si46.", "eV": {"r²SCAN+rVV10": -1.71, "HSE06-D3(BJ)": -1.55, "rev-vdW-DF2": -1.65, "RPBE": -1.06, "r²SCAN+rVV10 in VASP": -1.67}, "agreement": "The slab's 3 methods with dispersion agree on the sign, and span 0.16 eV, or 9% of r²SCAN+rVV10's value. RPBE, without dispersion, has the same sign as r²SCAN+rVV10."}], "notes": ["HSE06-D3(BJ)'s values are less sure, since the program warned of the path's start, intermediate 1 and the path's end (dispersion reference change)."], "states": {"about": "All of these are r²SCAN+rVV10's, unless a key names another method. An atom's number is its place in the cell, and a bonded neighbour is any atom within about 1.3 times the sum of the covalent radii, which at a saddle can be a mere contact. Energies count from the surface before the step, with any arriving gas far away. An imaginary wavenumber is from DFT's curvature along a direction that the optimiser's model gave, so its size is a lower limit. Bader's charges are left out where their basins were doubtful, and on a slab with covalent bonds between like atoms, where their signs can mislead. Löwdin's are on another scale, and are too positive by the electrons that their orbitals miss, as their mean shows. Atoms' moments are Hirshfeld's. A slab's gap and edges are those of the whole thin slab at its k-points, surface states and underside included, so they aren't the material's own. Those points omit Γ, so they can overstate even the slab's gap, and serve only to compare states. The dipole is the whole cell's, and is positive where its positive end is on top.", "in_order": [{"state": "the surface before the step", "is": "a minimum", "lengths_Å": {"Si46–Si43": 2.35}, "bonded_neighbours_Å": {"Si43": "Si47 2.34, Si52 2.34, Si46 2.35, Si28 2.36", "Si46": "F64 1.60, Si37 2.34, Si45 2.34, Si43 2.35"}, "loewdin_charges_e": {"Si43": -0.1, "Si46": 0.73, "mean of all atoms": 0.05}, "gap_eV": {"r²SCAN+rVV10": 1.29, "HSE06-D3(BJ)": 1.73}, "band_edges_from_the_vacuum_eV": {"r²SCAN+rVV10": {"highest_filled": -6.8, "lowest_empty": -5.51}, "HSE06-D3(BJ)": {"highest_filled": -7.18, "lowest_empty": -5.45}}, "dipole_e_Å": -1.21}, {"state": "the arriving gas", "is": "an atom of Cl", "bonded_neighbours_Å": {"Cl73": "none"}, "loewdin_charges_e": {"Cl73": 0.01, "mean of all atoms": 0.01}, "moments_muB": {"molecule": 1.0, "Cl73": 1.0}}, {"state": "the path's start", "is": "a minimum", "energy_eV": -1.6, "lengths_Å": {"Si46–Cl73": 3.34, "Si46–Si43": 2.33}, "bonded_neighbours_Å": {"Si43": "Si28 2.33, Si46 2.33, Si52 2.34, Si47 2.36", "Si46": "F64 1.60, Si43 2.33, Si37 2.36, Si45 2.38", "Cl73": "Si48 2.10"}, "loewdin_charges_e": {"Si43": -0.09, "Si46": 0.73, "Cl73": -0.2, "mean of all atoms": 0.05}, "gap_eV": {"r²SCAN+rVV10": 0.0, "HSE06-D3(BJ)": 0.0}, "dipole_e_Å": -1.24, "other_bonds_since_the_reactants": "Si48–Cl73 formed"}, {"state": "saddle 1", "is": "a saddle", "energy_eV": -1.31, "lengths_Å": {"Si46–Cl73": 2.41, "Si46–Si43": 2.42}, "angles_deg": {"Si43–Si46–Cl73": 163}, "imaginary_wavenumber_per_cm": 123, "bonded_neighbours_Å": {"Si43": "Si28 2.33, Si52 2.35, Si47 2.37, Si46 2.42", "Si46": "F64 1.62, Si37 2.36, Si45 2.39, Si43 2.42, Cl73 2.41", "Cl73": "Si46 2.41, Si48 2.57"}, "loewdin_charges_e": {"Si43": -0.12, "Si46": 0.77, "Cl73": -0.25, "mean of all atoms": 0.05}, "gap_eV": {"r²SCAN+rVV10": 0.0, "HSE06-D3(BJ)": 0.0}, "dipole_e_Å": -1.36, "other_bonds_since_the_reactants": "Si48–Cl73 formed"}, {"state": "intermediate 1", "is": "a minimum", "energy_eV": -1.74, "lengths_Å": {"Si46–Cl73": 2.08, "Si46–Si43": 2.36}, "bonded_neighbours_Å": {"Si43": "Si52 2.33, Si46 2.36, Si28 2.36, Si47 2.37", "Si46": "F64 1.64, Cl73 2.08, Si43 2.36, Si37 2.39, Si45 2.81", "Cl73": "Si46 2.08"}, "loewdin_charges_e": {"Si43": -0.11, "Si46": 0.85, "Cl73": -0.16, "mean of all atoms": 0.05}, "gap_eV": {"r²SCAN+rVV10": 0.0, "HSE06-D3(BJ)": 0.0}, "dipole_e_Å": -1.21}, {"state": "saddle 2", "is": "a saddle", "energy_eV": -1.4, "lengths_Å": {"Si46–Cl73": 2.11, "Si46–Si43": 2.63}, "angles_deg": {"Si43–Si46–Cl73": 151}, "imaginary_wavenumber_per_cm": 129, "bonded_neighbours_Å": {"Si43": "Si52 2.33, Si28 2.33, Si47 2.37, Si46 2.63", "Si46": "F64 1.63, Cl73 2.11, Si37 2.35, Si45 2.50, Si43 2.63", "Cl73": "Si46 2.11"}, "loewdin_charges_e": {"Si43": -0.05, "Si46": 0.83, "Cl73": -0.19, "mean of all atoms": 0.05}, "moments_muB": {"cell": 1.0, "Si43": 0.21, "Si45": 0.13}, "gap_eV": {"r²SCAN+rVV10": 0.22, "HSE06-D3(BJ)": 0.54}, "dipole_e_Å": -1.23}, {"state": "the path's end", "is": "a minimum", "energy_eV": -1.6, "lengths_Å": {"Si46–Cl73": 2.06, "Si46–Si43": 3.08}, "bonded_neighbours_Å": {"Si43": "Si28 2.30, Si47 2.32, Si52 2.32", "Si46": "F64 1.62, Cl73 2.06, Si45 2.36, Si37 2.36", "Cl73": "Si46 2.06"}, "loewdin_charges_e": {"Si43": -0.03, "Si46": 0.9, "Cl73": -0.17, "mean of all atoms": 0.05}, "moments_muB": {"cell": 1.0, "Si43": 0.43}, "gap_eV": {"r²SCAN+rVV10": 0.83, "HSE06-D3(BJ)": 1.15}, "dipole_e_Å": -1.15}]}, "structures": {"about": "Positions in Å of the reacting groups and the atoms that hold them, with the vacuum along +z. The minima and saddles are r²SCAN+rVV10's. The slab is periodic in its plane, so two bonded atoms may be printed a cell apart.", "the path's start": "Si28 1.92 5.55 11.37; Si37 5.76 5.53 13.82; Si43 1.90 5.60 13.70; Si45 3.85 2.22 13.87; Si46 3.77 4.50 14.55; Si47 1.88 7.82 14.49; Si48 5.74 1.40 15.02; Si52 0.00 4.49 14.50; F64 3.56 4.68 16.13; Cl73 5.79 2.80 16.60", "saddle 1": "Si28 1.92 5.55 11.41; Si37 5.79 5.52 13.83; Si43 2.05 5.50 13.74; Si45 3.85 2.23 13.82; Si46 3.93 4.42 14.80; Si47 1.89 7.75 14.50; Si48 5.75 1.19 14.73; Si52 0.07 4.49 14.49; F64 3.37 5.04 16.17; Cl73 5.32 3.17 16.32", "saddle 2": "Si28 1.92 5.54 11.40; Si37 5.82 5.56 13.82; Si43 1.96 5.50 13.73; Si45 3.83 2.30 13.85; Si46 4.05 4.53 14.98; Si47 1.92 7.74 14.50; Si48 5.76 1.09 14.53; Si52 0.04 4.43 14.51; F64 3.41 5.63 15.99; Cl73 4.93 3.48 16.58", "the path's end": "Si28 1.91 5.55 11.34; Si37 5.78 5.54 13.87; Si43 1.88 5.57 13.64; Si45 3.86 2.21 13.87; Si46 4.25 4.20 15.08; Si47 1.95 7.73 14.49; Si48 5.79 1.02 14.54; Si52 0.04 4.43 14.49; F64 3.02 4.91 15.86; Cl73 5.30 3.59 16.73"}, "notes_on_the_results": {"doubts": ["The program warned of the lowest product in HSE06-D3(BJ) (dispersion reference change).", "One of the potential's lowest adsorbed complexes reacted as DFT relaxed it, by this step or another, so there may be a way with no barrier.", "In the path's start, saddle 1 and intermediate 1 the total moment doesn't fit the number of electrons, since levels are partly filled over the k-points. That is no true spin state of one reacting site."]}, "run_times": ["search for the step's paths with the learned potential PET-MAD and D3(BJ) (73 atoms): 1,216 s on 16 vCPUs (AMD EPYC).", "starts for a second search with the learned potential PET-MAD and D3(BJ) (73 atoms): 188 s on 8 vCPUs (AMD EPYC).", "searches for saddles and their ends with a learned potential, and not DFT (73 atoms): 26 s on one shared H100.", "single points on a second search's paths with the learned potential PET-MAD and D3(BJ) (73 atoms): 76 s on 4 vCPUs (AMD EPYC).", "r²SCAN+rVV10 relaxation in our DFT code, with the learned potential PET-MAD choosing the steps, 3 runs (72 to 73 atoms): 37 to 3,513 s each on 16 vCPUs (AMD EPYC, Intel Xeon 6975P-C).", "r²SCAN+rVV10 single point in our DFT code, with a search for lower electronic states, 8 runs (72 to 73 atoms): 61 to 409 s each on 16 vCPUs (AMD EPYC, Intel Xeon, Intel Xeon Platinum 8259CL).", "r²SCAN+rVV10 relaxation of a molecule in our DFT code, with the learned potential PET-MAD choosing the steps (1 atoms): 77 s on 8 vCPUs (AMD EPYC).", "r²SCAN+rVV10 single point of a molecule in our DFT code, with a search for lower electronic states (1 atoms): 131 s on 8 vCPUs (AMD EPYC).", "r²SCAN+rVV10 search for saddles and their ends in our DFT code, with the learned potential PET-MAD choosing the steps, 3 runs (73 atoms): 1,065 to 5,623 s each on 16 vCPUs (AMD EPYC, Intel Xeon).", "search for the lowest product with the learned potential PET-MAD and D3(BJ) (73 atoms): 128 s on 16 vCPUs (AMD EPYC).", "first guesses at the step's saddles with the learned potential PET-MAD and D3(BJ) (73 atoms): 163 s on 16 vCPUs (AMD EPYC).", "relaxations with a learned potential, and not DFT (73 atoms): 19 s on one shared H100.", "checks of the proposed structures with the learned potential PET-MAD and D3(BJ) (73 atoms): 16 s on 8 vCPUs (AMD EPYC).", "rev-vdW-DF2 single point in our DFT code, with a search for lower electronic states, 2 runs (72 to 73 atoms): 35 to 84 s each on 16 vCPUs (AMD EPYC).", "RPBE single point in our DFT code, with a search for lower electronic states, 2 runs (72 to 73 atoms): 26 to 168 s each on 16 vCPUs (AMD EPYC, Intel Xeon).", "HSE06-D3(BJ) single point in our DFT code, with a search for lower electronic states (73 atoms): 15 s on one H100.", "rev-vdW-DF2 single point of a molecule in our DFT code, with a search for lower electronic states (1 atoms): 84 s on 8 vCPUs (AMD EPYC).", "RPBE single point of a molecule in our DFT code, with a search for lower electronic states (1 atoms): 26 s on 8 vCPUs (AMD EPYC).", "HSE06-D3(BJ) single point of a molecule in our DFT code, with a search for lower electronic states (1 atoms): 34 s on 8 vCPUs (AMD EPYC).", "HSE06-D3(BJ) single point in our DFT code, with a search for lower electronic states (72 atoms): 16 s on one H200.", "rev-vdW-DF2 single points on 5 structures in our DFT code, with a search for lower electronic states (73 atoms): 570 s on 16 vCPUs (Intel Xeon).", "RPBE single points on 5 structures in our DFT code, with a search for lower electronic states (73 atoms): 595 s on 16 vCPUs (Intel Xeon).", "HSE06-D3(BJ) single points on 5 structures in our DFT code, with a search for lower electronic states (73 atoms): 75 s on one H100.", "r²SCAN+rVV10 force constants by finite differences in our DFT code, 6 runs (72 to 73 atoms): 767 to 1,847 s each on 16 vCPUs (AMD EPYC 9755, Intel Xeon 6975P-C).", "r²SCAN+rVV10 force constants by finite differences in our DFT code (1 atoms): 99 s on 8 vCPUs (AMD EPYC).", "search for open lines to the bond with the learned potential PET-MAD and D3(BJ) (73 atoms): 593 s on 16 vCPUs (AMD EPYC).", "r²SCAN+rVV10 search for a direct attack in our DFT code, with the learned potential PET-MAD choosing the steps, 7 runs (73 atoms): 1,376 to 4,160 s each on 16 vCPUs (AMD EPYC, Intel Xeon).", "search for an intact product with the learned potential PET-MAD and D3(BJ) (73 atoms): 165 s on 16 vCPUs (Intel Xeon)."]}